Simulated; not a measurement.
{"material": "amorphous Ta₇₀C₃₀", "nominal_atomic_percent": {"C": 30, "Ta": 70}, "how_its_cells_were_made": "The learned potential PET-MAD-S 1.6 cooled 6 melts of about 100 atoms (starting temperature 4500 K) at 120 to 370 K/ps, with its pressure corrected to DFT's, to 45% of their starting temperature, and then to 300 K in a few ps. VASP, in r²SCAN at one k-point, without spin, then relaxed each glass's atoms and volume at 0 K. So fast a quench leaves more disorder than a real glass has, and the composition may really crystallise or unmix.", "cell": "Number 4 of 6. One cell's values scatter about the glass's.", "atoms_in_the_cell": {"C": 30, "Ta": 70}, "structure": {"method": "A learned potential's quench, relaxed in r²SCAN by VASP.", "cubic_cell_side_angstrom": 11.357, "positions_angstrom": {"C": [[6.33, 4.53, 3.78], [7.65, 8.62, 0.59], [4.15, 6.6, 2.22], [7.39, 4.31, 0.76], [7.07, 1.12, 2.79], [2.59, 0.4, 1.94], [10.86, 2.95, 0.75], [5.24, 6.08, 5.97], [5.72, 9.98, 6.26], [2.63, 6.2, 7.47], [11.01, 8.99, 7.9], [9.41, 5.83, 9.64], [5.04, 3.11, 8.88], [2.16, 0.59, 7.51], [1.66, 8.4, 5.12], [11.07, 5.58, 6.24], [3.55, 8.98, 1.13], [8.77, 8.84, 4.5], [8.01, 3.17, 6.36], [1.24, 0.89, 11.2], [10.63, 0.1, 6.68], [9.64, 5.93, 1.08], [2.84, 3.31, 4.7], [1.22, 3.65, 8.28], [9.33, 3.48, 3.45], [7.13, 7.4, 9.05], [10.11, 6.69, 3.42], [3.89, 0.18, 4.19], [4.03, 3.33, 1.4], [3.71, 0.4, 9.66]], "Ta": [[0.86, 2.98, 4.15], [5.55, 6.61, 3.89], [8.75, 1.14, 6.3], [3.45, 2.07, 3.01], [5.61, 8.09, 1.3], [1.11, 10.22, 6.67], [5.99, 7.87, 7.1], [0.77, 1.57, 1.84], [6.66, 9.06, 4.4], [10.74, 4.83, 8.25], [4.2, 10.87, 7.74], [0.71, 7.33, 7.05], [7.81, 5.43, 8.36], [5.77, 0.47, 5.04], [3.82, 9.58, 5.28], [7.12, 5.11, 5.77], [6.15, 2.51, 7.17], [6.11, 2.25, 1.18], [8.03, 0.83, 10.53], [0.33, 1.85, 7.32], [6.94, 9.28, 10.02], [5.26, 6.69, 9.97], [4.7, 3.95, 5.21], [1.82, 10.86, 3.74], [3.29, 8.09, 8.41], [5.59, 1.18, 9.84], [8.1, 5.21, 2.72], [8.96, 2.58, 8.58], [0.81, 2.9, 10.24], [7.14, 10.83, 7.63], [4.38, 10.62, 2.25], [11.15, 6.29, 10.76], [4.62, 5.09, 7.79], [9.17, 1.94, 2.0], [4.01, 3.97, 10.61], [5.42, 5.14, 1.25], [0.03, 7.63, 1.72], [7.22, 10.74, 1.36], [2.94, 5.1, 3.24], [3.1, 2.38, 8.44], [1.68, 11.25, 9.44], [1.66, 10.12, 0.83], [9.29, 7.84, 8.69], [9.21, 6.84, 5.51], [9.47, 9.61, 6.34], [2.83, 8.1, 3.04], [9.36, 3.97, 11.03], [9.65, 9.25, 11.19], [9.86, 3.88, 5.55], [2.9, 1.31, 5.73], [8.63, 8.11, 2.48], [10.36, 10.6, 2.11], [1.85, 4.2, 0.98], [8.34, 11.02, 3.9], [10.79, 4.59, 2.32], [0.82, 8.66, 9.75], [2.06, 5.43, 9.31], [10.58, 0.76, 11.02], [7.42, 2.69, 4.18], [3.26, 1.38, 0.16], [11.02, 8.82, 4.17], [3.29, 6.8, 5.61], [2.82, 7.04, 0.36], [1.8, 4.41, 6.38], [4.11, 9.75, 10.58], [0.62, 6.25, 4.4], [6.66, 3.85, 10.1], [7.91, 6.53, 11.23], [10.03, 10.85, 8.68], [10.9, 0.56, 4.62]]}}, "density": {"method": "The volume that VASP's r²SCAN gave after the learned potential's quench.", "known_error": "Against 31 measured amorphous metals it was 3% high on average, and its root-mean-square error in a change was 9%.", "g_per_cm3": 14.8}, "resistivity": {"method": "Calculated by the Kubo–Greenwood formula, in r²SCAN without spin, by our plane-wave PAW DFT code, at 500 eV on a shifted 3×3×3 mesh. The formula's delta function is broadened to a half-width of 0.1 eV at 1/e of its height. The conductivity is averaged over the axes. The structure is VASP's relaxed one, with no thermal motion, so the temperature enters only by the Fermi function. Spin–orbit coupling, localisation beyond the cell, and a real sample's impurities, voids and surfaces are left out.", "known_error": "It narrowly missed our bar on 93 measured amorphous metals with under 40% of Mn, Fe and Co. It was about 10% low on average, and the root-mean-square error of the logarithm was 26% (32% among films), against 53% for one constant. By a split made afterwards, the 71 that are based on transition metals give 21% against 28%, with 83% of clearly different pairs in the right order, where our bar is 85%. All ten that measure over 300 µΩ cm came out at 0.4 to 0.7 of that. Only one of the 93 held nitrogen, and none was a boride or phosphide of an early transition metal.", "at_300_k_microohm_cm": 188.0, "at_other_broadenings_microohm_cm": {"0.05 eV": 210.0, "0.2 eV": 185.0, "0.4 eV": 184.0}, "notes_on_the_results": {"cautions": ["Among the checked alloys that were calculated at 100 to 200 µΩ cm, one constant did as well as this method (22%), so a small difference from another such alloy may not be real."]}}, "density_of_states": {"method": "Our sums over the same levels, in r²SCAN without spin, by our plane-wave PAW DFT code, each broadened by exp(−x²/s²) with s = 0.15 eV, and counting both spins.", "known_error": "It wasn't checked against measurements. A measured Sommerfeld coefficient is larger than the bare one, by the electrons' coupling to vibrations and spins.", "at_the_fermi_level_per_ev_and_atom": 0.46}, "run_times": ["r²SCAN ground state and Kubo–Greenwood sums in our DFT code (100 atoms): 232 s on 16 vCPUs (AMD EPYC)."]}